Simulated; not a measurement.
{"property": "formation energy and charge levels of a defect in a 2D semiconductor or insulator", "host": "monolayer MoS₂ (2H) under 4% biaxial tension", "formula": "MoS2", "defect": "Se on a site of S", "symbol": "Se_S", "series": ["Atoms on a site of S, in monolayer MoS₂ under 4% biaxial tension, with what is put in changing", "Se_S in monolayer MoS₂, with the biaxial strain changing"], "method": "Plane-wave PAW DFT in our DFT code, on a free-standing monolayer that repeats only in its plane, with no symmetry and no vibrations. r²SCAN+rVV10 made 51 rough relaxations in a cell of 48 sites at one k-point, from different sites, remade bonds, random moves and net spins, and from the lowest neutral shapes among 120 relaxations in a learned potential. The search had no starts from the learned potential PET-MAD. In 3,051 other cases its starts gave a neutral form over 0.1 eV (4% of a typical gap) below the other first starts' in 1.0%, and such a form of another defect in 2.4%. That test covered only neutral states. r²SCAN+rVV10 relaxed the lowest few at each charge in the main cell of 108 sites at Γ, and HSE06, which has no dispersion here, relaxed the lowest few of those, and each charge's shape at the next. r²SCAN+rVV10 also tried HSE06's lowest. rev-vdW-DF2 relaxed only r²SCAN+rVV10's lowest, or failing that HSE06's. Each of these three functionals has its own lattice, which is strained and held. Forces were brought under 0.025 eV/Å. The charges from −2 to +2 were tried. The screened hybrid is a single point on HSE06's structure. It is r²SCAN with a share of exact exchange that follows the sheet's calculated screening, from 5% at short range to 100% at long range. Spin–orbit coupling is only in the values that name it, which are single points with any moment along the normal. Each listed charge's lowest state in the main cell was tested by our DFT code's search for lower electronic states. A charged cell is corrected to a lone defect by our own form of the dielectric-slab correction (after Komsa and others, Phys. Rev. X 4, 031044), with r²SCAN+rVV10's static polarisabilities and the far atoms' potentials.", "lab_check_and_known_error": "This kind missed its lab check for levels, sites and ionisation energies, and passed it for the type of doping. The levels were measured by tunnelling in Mo and W dichalcogenides on substrates, while these sheets are free, and are themselves uncertain by 0.1 to 0.35 eV. With spin–orbit shifts added, HSE06's one-electron levels missed 21 measured depths by 0.30 eV on average (14% of the gap, against a mark of 10%), mostly by being shallower, and ordered 87% of clearly different pairs rightly. Its charge transition levels missed 12 by 0.29 eV (15%), the screened hybrid's by 0.27 (14%), and both ordered only 55% rightly. HSE06 had the measured type of doping in 24 of 26 cases, and the site, shape or spin in 10 of 14, some of them measured on thicker crystals, and two hosts' ionisation energies missed by 3% on average. Before doubtful measurements were set aside those were 25 of 29, 10 of 15 and, for three hosts, 6%. No formation energy was checked against a measurement. In r²SCAN+rVV10, and mostly in Mo and W dichalcogenides, a cell about twice as large moved formation energies and levels by 0.02 eV on average (under 1% of the mean energy or gap), though a shallow carrier's can move by 0.2. In that functional VASP repeated 49 formation energies to 0.02 eV on average (0.7% of their mean size), and 99 levels to under 0.01 eV (0.3% of the gap). In 59 cases from across this kind, a search with three times the starts found an HSE06 state that was over 0.1 eV lower (4% of a typical gap) at 10 of 195 charges, by up to 0.85 eV, though at none in a Mo or W dichalcogenide.", "definitions": "A defect counts as named while its guests stay near their sites and no other atom leaves its own by most of a bond. Other defects of the same atoms, such as swaps, weren't searched in full. Charge transition levels are thermodynamic, between the lowest shapes and spins found at each charge, and include the weakly screened energy of charging a sheet in vacuum. Of the band gaps, only the screened hybrid's and G₀W₀'s have that energy too, so a level just beyond another method's edge (a negative depth) can be inside a free sheet's gap. The screened hybrid's depths can be a few tenths of an eV too large, as its gap is mostly wider than G₀W₀'s and lacks spin–orbit coupling. A substrate or a dielectric would narrow the gap, and make donors and acceptors shallower. A carrier spreads over the cell if its mean weight on the outer half of the atoms is over 60% of that on all. A charge that is only such a carrier isn't counted, and a method that doesn't hold a charge has no value for its levels. A defect that is positive at mid-gap acts as a donor, and one that is negative as an acceptor, while a neutral one may still be a deep trap. There two charges are given where a level lies within 0.1 eV, and a neutral defect's spread carrier counts as given up. The screening length is 2π times the in-plane polarisability. One-electron levels are Kohn–Sham eigenvalues above that method's valence band, aligned by the far atoms with no charge correction. They're among the ten bands on either side of the last filled one, less those that spread over the cell. Without spin or spin–orbit coupling each holds two electrons. HSE06's solid reservoirs have r²SCAN+rVV10's cells, which are scaled to its own minimum unless they hold layers, chains or molecules. In a limit that is rich in one of the host's elements, the monolayer sets the other's, and no further compound is considered. A method in which the monolayer is unstable against its elements has no such limits. Heights count from the bent sheet, and nearest atoms are in Å from the defect's middle, with z along the normal. Moments are Hirshfeld's. A small v is a vacancy.", "notes": ["At the charge +2, r²SCAN+rVV10 didn't hold a further hole at the defect.", "At the charge +1, r²SCAN+rVV10 didn't hold a further hole at the defect.", "At the charge -1, r²SCAN+rVV10 didn't hold a further electron at the defect.", "At the charge -2, r²SCAN+rVV10 didn't hold a further electron at the defect."], "host_values": {"lattice_constants_Å": {"HSE06": [3.276], "r²SCAN+rVV10": [3.299], "rev-vdW-DF2": [3.297]}, "bonds_in_HSE06_Å": {"Mo–S": [2.42]}, "band_gap_eV": {"HSE06": 1.29, "screened hybrid": 1.76, "r²SCAN+rVV10": 0.88, "rev-vdW-DF2": 0.9, "r²SCAN+rVV10 with spin–orbit coupling": 0.88}, "valence_band_from_the_vacuum_eV": {"HSE06": -6.16, "screened hybrid": -6.36, "r²SCAN+rVV10": -5.9, "rev-vdW-DF2": -5.94, "r²SCAN+rVV10 with spin–orbit coupling": -5.9}, "static_screening_length_in_r²SCAN+rVV10_Å": 46.4, "formation_energy_eV_per_formula_unit": {"HSE06": -2.77, "r²SCAN+rVV10": -2.63, "rev-vdW-DF2": -2.54}}, "formation_energy_when_neutral_eV": {"from solid Se (P3_121) and α-S": {"HSE06": 0.16, "r²SCAN+rVV10": 0.22, "rev-vdW-DF2": 0.27}, "on the two limits": "They are lower bounds, since a guest's own compounds with the host's elements may form first, which can raise them by several eV.", "Mo-rich, with Se from solid Se (P3_121)": {"HSE06": -1.23, "r²SCAN+rVV10": -1.1, "rev-vdW-DF2": -1.0}, "S-rich, with Se from solid Se (P3_121)": {"HSE06": 0.16, "r²SCAN+rVV10": 0.22, "rev-vdW-DF2": 0.27}}, "charge_with_the_Fermi_level_at_mid_gap": {"HSE06": "0", "screened hybrid": "0", "r²SCAN+rVV10": "0", "rev-vdW-DF2": "0"}, "charges_stable_within_the_gap": {"HSE06": [0], "screened hybrid": [0]}, "charge_transition_levels": [], "agreement_of_the_methods": "HSE06, r²SCAN+rVV10 and rev-vdW-DF2 agree on the sign of the formation energy from the elements, and span 0.11 eV, or 41% of the largest. HSE06, screened hybrid, r²SCAN+rVV10 and rev-vdW-DF2 agree on its charge at mid-gap.", "states": [{"charge": 0, "method": "HSE06", "net_spin_μB": 0, "structure": "One Se lies 0.16 Å outwards from a site of S, with 3 Mo at 2.54 Å.", "Bader_charges_e": ["Se -0.47"], "one_electron_levels_in_the_gap_eV": {"HSE06": [], "r²SCAN+rVV10 with spin–orbit coupling": []}, "nearest_atoms": ["Se 0.00 0.00 1.69", "Mo 0.00 -1.92 0.03", "Mo -1.66 0.96 0.03", "Mo 1.66 0.96 0.03", "S 0.00 0.00 -1.44", "S -3.30 0.00 1.52", "S -1.65 2.86 1.52", "S 1.65 -2.86 1.53", "S 3.30 0.00 1.53", "S 1.65 2.86 1.52", "S -1.65 -2.86 1.52"]}], "run_times": ["r²SCAN+rVV10 single point in our DFT code (48 atoms): 20 s on 4 vCPUs (AMD EPYC).", "r²SCAN+rVV10 rough relaxations of the search, up to eight in turn, in our DFT code, 13 runs (48 atoms): 21 to 713 s each on 4 vCPUs (AMD EPYC, AMD EPYC 9755).", "relaxations with a learned potential, and not DFT (48 atoms): 6 s on one shared H100.", "r²SCAN+rVV10 single point in our DFT code, 3 runs (108 atoms): 23 to 59 s each on 16 vCPUs (AMD EPYC, AMD EPYC 9755).", "r²SCAN+rVV10 relaxation in our DFT code, 7 runs (108 atoms): 62 to 282 s each on 16 vCPUs (AMD EPYC 9755, Intel Xeon 6975P-C).", "HSE06 single point in our DFT code (108 atoms): 11 s on one H200.", "HSE06 relaxation in our DFT code (108 atoms): 20 s on one H100.", "HSE06 search for a lower electronic state in our DFT code (108 atoms): 45 s on one H100.", "r²SCAN+rVV10 search for a lower electronic state in our DFT code (108 atoms): 492 s on 16 vCPUs (AMD EPYC 9755).", "screened hybrid single point in our DFT code (108 atoms): 22 s on one H200.", "screened hybrid single point with a search for a lower electronic state in our DFT code (108 atoms): 45 s on one H100.", "rev-vdW-DF2 single point in our DFT code (108 atoms): 31 s on 16 vCPUs (AMD EPYC).", "rev-vdW-DF2 relaxation with a search for a lower electronic state in our DFT code (108 atoms): 104 s on 16 vCPUs (AMD EPYC 9755).", "r²SCAN+rVV10 spin–orbit single point in our DFT code (108 atoms): 16 s on one H200.", "r²SCAN+rVV10 spin–orbit single point with a search for a lower electronic state in our DFT code (108 atoms): 16 s on one H100."]}